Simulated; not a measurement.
{"formula": "CePu2Br6", "space_group": "C2/m", "property": "relaxed structure and formation energy", "method": {"name": "r²SCAN+rVV10", "program": "dft", "known_error": "On compounds of Pa to Cm in our tests, with or without rVV10, it missed over 50 measured formation enthalpies by 0.07 to 0.08 eV per atom and 147 volumes by 2.2% on average."}, "notes": ["The hull is built from a list of measured and predicted phases of these elements, in the same method. Most of those were relaxed by a learned potential and then loosely by DFT, which in a few left the potential's cell as it was.", "In our tests the cohesive energies of Th to Cm missed by up to 1 eV per atom.", "The density takes Pu's mass number as 244.", "The states at the Fermi level are averaged over about 0.1 eV.", "A label such as Br1 counts that element's sites, in the structure's order.", "The formation energy is relative to fcc Ce, distorted δ-Pu (not its usual form, antiferromagnetic in r²SCAN+rVV10, unlike the real metal) and solid Br₂.", "Our list of phases has no other structure of this formula, so none was compared.", "r²SCAN leaves the 4f electron of trivalent Ce at the Fermi level, which can make an insulator a metal. A partly filled 4f shell has several states in r²SCAN, and a calculation can end in one that is up to 0.1 eV per atom above the lowest.", "A partly filled 5f shell has several states in r²SCAN, and a calculation can end in one that is up to 0.1 eV per atom above the lowest, with another gap and another ranking of the magnetic orders. In our tests, r²SCAN's volumes for metals with moments on plutonium ran from 6% too small to 10% too large.", "The moments on plutonium are the spins alone, without the orbital moment, which opposes the spin and is usually as large or larger. The real moments on plutonium, and their order, may be quite different, and in many such metals they vanish. With five 5f electrons plutonium's real moment is about 1 μB at most, and with six it is zero, so a larger spin here doesn't mean a larger real moment.", "Plutonium has no stable isotope, so this crystal is radioactive.", "Spin–orbit coupling, which is left out, splits the 5f bands of plutonium, and DFT can miss strong correlation in them, so the real states at the Fermi level may be quite different.", "Without a U, r²SCAN+rVV10 can turn an insulating oxide or halide with moments into a metal.", "r²SCAN+rVV10 can give a metal moments that are too large, or that the real one lacks, and can choose the wrong order.", "The moment on Ce is the spin alone, without the orbital moment, which opposes the spin and is usually larger."], "caution": "Some of these results are doubtful; see the notes after them.", "structure": {"cell": {"a": 18.191, "b": 3.909, "c": 8.369, "beta": 102.4}, "sites": [["Ce", "2a", 0, 0, 0], ["Pu", "4i", 0.3194, 0, 0.6367], ["Br", "4i", 0.1686, 0, 0.0837], ["Br", "4i", 0.1553, 0, 0.6139], ["Br", "4i", 0.5096, 0, 0.2762]], "relaxed_in": "r²SCAN+rVV10", "before_relaxation": {"source": "a calculated one from the Alexandria database", "space_group": "C2/m", "cell": {"a": 18.923, "b": 4.105, "c": 8.787, "beta": 108.76}, "sites": [["Ce", "2a", 0, 0, 0], ["Pu", "4i", 0.3365, 0, 0.6714], ["Br", "4i", 0.1667, 0, 0.0874], ["Br", "4i", 0.1705, 0, 0.5766], ["Br", "4i", 0.4989, 0, 0.2505]]}}, "values": {"formation_energy_eV_per_atom": -1.823, "energy_above_hull_meV_per_atom": 59, "cohesive_energy_eV_per_atom": 4.12, "band_gap_eV": 0.0, "states_at_fermi_level_per_eV_per_atom": 0.64, "unenhanced_sommerfeld_coefficient_mJ_per_K2_per_mol_of_atoms": 1.5, "density_g_per_cm3": 6.33, "volume_Å3_per_atom": 32.29, "magnetic_order": "ferromagnetic", "kind_of_order_is_decided_in_this_method": false, "net_moment_μB_per_formula_unit": 14.0, "dimensions_of_bonding": 2, "is_polar": false, "nearest_neighbours_Å": {"Pu–Br": 2.95, "Ce–Br": 3.0}, "neighbours": {"Ce": "6 Br at 3.00 Å and 2 Ce at 3.91 Å [CeBr₆ octahedron, angles 81 to 99°]", "Pu": "6 Br at 2.95 to 3.04 Å and 2 Pu at 3.60 Å [PuBr₆ octahedron, angles 81 to 105°]", "Br1": "1 Ce at 3.00 Å and 2 Pu at 3.02 Å", "Br2": "3 Pu (1 at 2.95 and 2 at 2.97 Å)", "Br3": "2 Ce at 3.00 Å and 1 Pu at 3.04 Å"}, "lowest_mixture_of_other_formulas": [{"formula": "Pu3Br7", "space_group": "P6_3mc", "share_of_atoms": 0.556, "formation_energy_eV_per_atom": -1.907, "structure_is_from": "Alexandria"}, {"formula": "Ce2Br5", "space_group": "P2_1/m", "share_of_atoms": 0.389, "formation_energy_eV_per_atom": -2.117, "structure_is_from": "the Materials Project"}, {"formula": "Pu", "share_of_atoms": 0.056}], "energy_above_that_mixture_meV_per_atom": 59}, "notes_on_the_results": {"notes": ["DFT reaches this structure both by itself and after a learned potential has taken the relaxation's first steps. No distortion of lower symmetry was looked for, except any that an order of spins or orbitals brings, so the crystal may be unstable against one.", "The crystal's relaxation moved far from the starting structure.", "Through its 6 Br, Ce shares edges with 2 Ce and 4 Pu. Through its 6 Br, Pu shares edges with 2 Ce and 4 Pu.", "The strongest bonds, judged by their lengths, form layers, and the shortest contact between those is Br–Br at 3.84 Å.", "The magnetic order is undecided, since the states that were compared may fill their orbitals differently.", "An earlier run with moments ended about 17 meV per atom below the ground state that is given, in a state of the electrons that the final runs didn't find again. So the crystal's energy is probably too high by about that, and the differences between its magnetic orders are in doubt.", "Its bands and formation energy have no values with spin–orbit coupling, since the further runs for that didn't find the crystal's magnetic state again. Those runs have no gap, with the coupling or without it."]}, "run_times": {"relaxation_and_ground_state": ["The learned potential PET-OMat, first guess at the structure, which DFT may not use (9 atoms): 10 s on 4 vCPUs (AMD EPYC).", "r²SCAN+rVV10 single point, 2 runs (9 atoms, 36 k-points, spin-polarised): 3.6 to 4.6 min each on 4 vCPUs (Intel Xeon).", "r²SCAN+rVV10 single point, 26 runs (spin-polarised): from 31 s (9 atoms, 120 k-points, light settings) to 19 min (18 atoms, 60 k-points, light settings) on 16 vCPUs, summing to 2.6 h.", "r²SCAN+rVV10 relaxation, with its SCF unconverged, 6 runs (spin-polarised): from 77 s (9 atoms, 108 k-points) to 6.0 min (9 atoms, 360 k-points) on 16 vCPUs, summing to 20 min.", "r²SCAN+rVV10 relaxation, 6 runs (spin-polarised): from 4.5 min (9 atoms, 60 k-points, 7 steps) to 61 min (9 atoms, 108 k-points, 17 steps) on 16 vCPUs, summing to 1.7 h.", "r²SCAN+rVV10 relaxation, 4 runs (spin-polarised): from 8.8 min (9 atoms, 360 k-points, 2 steps) to 22 min (18 atoms, 180 k-points, 7 steps) on 32 vCPUs (Intel Xeon), summing to 58 min.", "r²SCAN+rVV10 single point with band energies, 3 runs (9 atoms, 360 k-points, spin-polarised): from 3.9 min to 5.0 min (both of those: bands at 225 k-points) on 16 vCPUs (Intel Xeon), summing to 13 min.", "r²SCAN+rVV10 single point with density of states (9 atoms, 80 k-points, 640-point k-mesh for the density of states, spin-polarised): 7.4 min on 16 vCPUs (Intel Xeon).", "r²SCAN+rVV10+SOC single point with density of states (9 atoms, 80 k-points, 640-point k-mesh for the density of states): 10 min on 16 vCPUs (Intel Xeon).", "Together these used 114 vCPU-hours."]}}